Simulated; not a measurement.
{"formula": "Li2Pd3Al", "space_group": "P-3m1", "property": "orbital make-up of the electronic states", "method": {"name": "r²SCAN, with Löwdin's projections of the states", "program": "our DFT code", "known_error": "In our tests on 61 crystals, our DFT code and VASP agreed within 0.05 eV on a centre and 1 point on a share nine times in ten, but another choice of orbitals often changes a share by 10 to 60% of itself, and typically moves a centre by 0.1 eV, or by 0.3 for an early metal's d and 0.7 for a metal's p."}, "notes": ["Our DFT code projects the states on free atoms' orbitals, made orthogonal by Löwdin's method, and our own script averages over energy, so counts and shares are approximate.", "A shell's centre is the mean energy of the middle 80% of its filled states, over all its element's atoms, and its marks are the means around their 10% and 90% points. Its count includes its share of the bonds, so a formally empty shell has one too.", "Energies are from the Fermi level, and states are counted down to −12 eV, or −17 for Al 3p. A shell may have gaps between its marks, so its centre is a mean and needn't be a level. Weight in a distant band can pull a mark far out, and the centre too.", "Densities of states are of both spins, and are converged to about 5%, except beside narrow peaks and in dips. Those at the Fermi level are averaged over about 0.1 eV, so beside a steep edge they take in its tail.", "The rest of the states lies in shells that aren't named, such as most elements' outer s, or in no orbital, as between the atoms. Most metals' empty p shells aren't projected on, so their neighbours' counts and shares take in part of that weight."], "structure": {"cell": {"a": 4.215, "c": 5.147}, "sites": [["Li", "2d", "1/3", "2/3", 0.1587], ["Pd", "1a", 0, 0, 0], ["Pd", "2d", "1/3", "2/3", 0.6601], ["Al", "1b", 0, 0, 0.5]], "relaxed_in": "r²SCAN", "starting_structure": "a calculated one from the Open Quantum Materials Database"}, "values": {"filled_shells": {"Pd 4d": {"electrons_per_atom": 9.5, "centre_eV": -3.29, "lower_mark_eV": -4.7, "upper_mark_eV": -2.0}, "Al 3p": {"electrons_per_atom": 2.2, "centre_eV": -3.54, "lower_mark_eV": -5.4, "upper_mark_eV": -0.6}}, "states_at_the_fermi_level_per_eV_per_atom": 0.16, "mean_states_per_eV_per_atom_in_ranges_from_the_fermi_level": {"−1.5 to 0 eV": 0.26, "−0.3 to 0 eV": 0.17, "0 to 0.3 eV": 0.17, "0 to 1.5 eV": 0.29}, "shares_at_the_fermi_level_percent": {"Al 3p": 36, "Pd 4d": 25, "the rest": 39}, "states_at_the_fermi_level_per_eV_per_atom_of_its_element": {"Pd 4d": 0.081, "Al 3p": 0.34}}, "ground_state": {"method": "r²SCAN", "program": "our DFT code", "energy_above_hull_meV_per_atom": 0, "magnetic_order": "none"}, "notes_on_the_results": {"notes": ["Within 1.5 eV of the Fermi level the density of states, per eV and atom and averaged over about 0.1 eV, is highest (0.44) at the lower end of that range. Within 1.5 eV of the Fermi level it is lowest (0.15) at +0.05 eV."]}, "run_times": {"this_property": ["Our DFT code, r²SCAN single point with density of states (6 atoms, 700 k-points, 4,212-point k-mesh for the density of states): 7 s on 16 vCPUs (Intel Xeon)."]}}